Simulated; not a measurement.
{"formula": "KLiPuCl6", "space_group": "P-31c", "property": "relaxed structure and formation energy", "method": {"name": "r²SCAN+U (U = 1 eV on Pu)", "program": "dft", "known_error": "On 18 oxides and halides of Np and Pu in our tests, each left out of the fit of its elements' energies, it missed measured formation enthalpies by 0.04 eV per atom on average, but, partly against estimated enthalpies, it put some halides 0.05 to 0.27 too low."}, "notes": ["A learned potential took the relaxation's first steps, and DFT finished it. No distortion of lower symmetry was looked for, except any that an order of spins or orbitals brings, so the crystal may be unstable against one.", "The values with spin–orbit coupling rest on a further run, with no atom moved and the spins started along c. All the others leave it out.", "The hull is built from a list of measured and predicted phases of these elements, in the same method. Most of those were relaxed by a learned potential and then loosely by DFT, which in a few left the potential's cell as it was.", "The energies of the metals with a U, and of O₂, F₂ and Cl₂, each have a shift that is fitted to measured formation enthalpies.", "The density takes Pu's mass number as 244.", "The formation energy is relative to bcc K, bcc Li, Pu's fitted energy and Cl₂'s fitted energy.", "Our list of phases has no other structure of this formula, so none was compared.", "The moments on plutonium are the spins alone, without the orbital moment, which opposes the spin and is usually as large or larger. The real moments on plutonium, and their order, may be quite different, or they may vanish.", "Plutonium has no stable isotope, so this crystal is radioactive.", "The formation energy isn't corrected for spin–orbit coupling.", "In our tests on NpO₂ and PuO₂, the gap in r²SCAN+U was 0.9 to 1.4 eV too narrow (against the measured gaps in McCleskey et al., J. Appl. Phys. 113, 013515, 2013).", "r²SCAN+U can choose the wrong magnetic order, or give one to a crystal that really has none."], "caution": "Some of these results are doubtful; see the notes after them.", "values": {"formation_energy_eV_per_atom": -2.117, "energy_above_hull_meV_per_atom": 0, "band_gap_eV": 1.63, "gap_is_direct": false, "least_direct_gap_eV": 1.67, "density_g_per_cm3": 3.1, "volume_Å3_per_atom": 29.88, "magnetic_order": "ferromagnetic", "kind_of_order_is_decided_in_this_method": false, "net_moment_μB_per_formula_unit": 4.0, "band_gap_with_spin_orbit_eV": 1.56, "dimensions_of_bonding": 3, "is_polar": false, "nearest_neighbours_Å": {"Li–Cl": 2.59, "Pu–Cl": 2.61, "K–Cl": 3.14}, "neighbours": {"K": "6 Cl at 3.14 Å [KCl₆ octahedron, angles 85 to 95°]", "Li": "6 Cl at 2.59 Å [LiCl₆ octahedron, angles 84 to 95°]", "Pu": "6 Cl at 2.61 Å [PuCl₆ octahedron, angles 83 to 95°]", "Cl": "1 Li at 2.59 Å, 1 Pu at 2.61 Å and 1 K at 3.14 Å"}, "shortest_distances_of_other_pairs_Å": {"Li–Pu": 3.89}, "lowest_mixture_of_other_formulas": [{"formula": "K2PuCl6", "space_group": "P2_1/c", "share_of_atoms": 0.5, "formation_energy_eV_per_atom": -2.185, "structure_is_from": "Alexandria"}, {"formula": "Li2PuCl6", "space_group": "P4_2/mnm", "share_of_atoms": 0.5, "formation_energy_eV_per_atom": -2.042, "structure_is_from": "Alexandria"}], "energy_above_that_mixture_meV_per_atom": -4}, "structure": {"cell": {"a": 6.741, "c": 13.667}, "sites": [["K", "2b", 0, 0, 0], ["Li", "2c", "1/3", "2/3", 0.25], ["Pu", "2d", "2/3", "1/3", 0.25], ["Cl", "12i", -0.0024, 0.3637, 0.6429]], "relaxed_in": "r²SCAN+U (U = 1 eV on Pu)", "before_relaxation": {"source": "a calculated one from the Alexandria database", "space_group": "P-31c", "cell": {"a": 6.776, "c": 14.01}, "sites": [["K", "2b", 0, 0, 0], ["Li", "2c", "1/3", "2/3", 0.25], ["Pu", "2d", "2/3", "1/3", 0.25], ["Cl", "12i", 0.0019, 0.367, 0.6444]]}}, "notes_on_the_results": {"notes": ["The lowest orders that were compared lie within 1 meV per magnetic atom of each other, so in this method the crystal would order only below about 10 K, if at all, unless other pairs of spins couple more strongly.", "Through its 6 Cl, Li shares edges with 3 Pu. Through its 6 Cl, Pu shares edges with 3 Li. That count leaves out K.", "The relaxed crystal is itself among the listed phases, one from Alexandria.", "The magnetic order is undecided, since the lowest states are too close to rank with confidence.", "An order of the f orbitals strains the crystal by up to 0.7% and shifts atoms by up to 0.07 Å, which is averaged out in the structure that is given.", "Occupations of the f shells' natural orbitals, out of 1 for each spin, with U = 1 eV on Pu: Pu, majority 0.99 × 4, 0.19, 0.18, 0.08 and minority 0.12, 0.11, 0.09, 0.04 × 2, 0.03, 0.00. These 5f orbitals are found without spin–orbit coupling, which would mix them, so the real states are combinations of them.", "The electrons with a U may settle in several states, and this is the lowest that a search found in this cell. The orbitals with a U have less symmetry than the starting structure, and the atoms were free to follow.", "The band gap is indirect, from Γ to M. Both edges of the gap belong to the majority spin. The least direct gap within one spin lies at Γ."]}, "run_times": {"relaxation_and_ground_state": ["The learned potential PET-OMat, first guess at the structure, which DFT may not use (18 atoms): 8 s on 4 vCPUs (AMD EPYC).", "r²SCAN+U single point, 12 runs (18 atoms, spin-polarised): from 58 s (12 k-points, light settings) to 7.9 min (16 k-points) on 4 vCPUs (Intel Xeon), summing to 22 min.", "r²SCAN+U single point, 9 runs (spin-polarised): from 15 s (36 atoms, 9 k-points, light settings) to 11 min (72 atoms, 20 k-points) on 16 vCPUs, summing to 16 min.", "r²SCAN+U search for the lowest filling of the orbitals, 3 runs (18 atoms, spin-polarised, light settings): from 60 s (9 k-points) to 11 min (12 k-points) on 4 vCPUs (Intel Xeon), summing to 20 min.", "r²SCAN+U relaxation, 6 runs (18 atoms, spin-polarised): from 2.3 min to 7.5 min (both of those: 80 k-points, 2 steps) on 16 vCPUs, summing to 29 min.", "r²SCAN+U single point with band energies, 3 runs (18 atoms, spin-polarised): from 45 s (80 k-points, bands at 13 k-points) to 2.9 min (80 k-points, bands at 61 k-points) on 16 vCPUs, summing to 4.6 min.", "r²SCAN+U+SOC single point with band energies (18 atoms, 12 k-points, bands at 18 k-points): 81 s on 16 vCPUs (AMD EPYC).", "Together these used 16 vCPU-hours."]}}